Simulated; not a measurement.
{"material": "amorphous Hf₅₂Zr₃₁Si₁₇ oxide", "family": "optical oxide films and glasses", "design": {"base": "Hf", "second": "Si", "second_percent": 17, "third": "Zr", "third_percent": 31, "fourth": null, "fourth_percent": 0}, "nominal_atomic_percent": {"Hf": 17.33, "O": 66.67, "Si": 5.67, "Zr": 10.33}, "method": "One cell of this glass, which learned potentials quenched from the melt and DFT then relaxed. One cell's values scatter about the glass's. Springs kept the hot anions from pairing. So fast a quench leaves more disorder than a real glass has, and the composition may really crystallise or unmix. VASP then calculated the cells in r²SCAN+rVV10 at one k-point, without spin. A cell counts as relaxed if no force is over 0.15 eV/Å. A learned potential proposes how the ions follow a strain or a field, and directions in which it slides are pinned. That can leave one cell's modulus a fifth too high. The moduli are Voigt's averages, an upper bound. Neighbours are counted within 1.32 times the cation's usual distance to its three nearest anions, and their means are over the cations. The mean bond length averages each kind of bond's median. The formation energy is from the elements' crystals and molecules, whose runs had their own cutoff and k-meshes, with no correction. The electrons' responses are plain r²SCAN's. The spectrum is of independent electrons on a finer mesh, with the empty bands raised by HSE06's shift. Tauc's line is fitted where α is 30,000 to 200,000 per cm, and no gap is given where it ends well below the cells' lowest transitions. The index is at 633 nm, from ε∞ in a finite field, with that spectrum's dispersion.", "check_against_measurements": {"summary": "Against measurements on dense films and bulk glasses of oxides and oxynitrides, this method's mean error, and its root-mean-square error in a change, were: density 1% low and 5% (45 cases); Young's modulus 18% low and 21% (29 cases); index 1% high and 3% (34 cases); dielectric constant κ 3% low and 37% (76 cases); Tauc gap 13% low and 23% (31 cases, and 1 with no value). Over amorphous materials of all sorts, they were 1% high and 2% for 50 bond lengths, and 1% high and 13% for 53 coordination numbers. No formation energy or thermal conductivity was compared.", "properties": {"density": {"bar": "met", "least_change_taken_as_resolved": "12%"}, "Young's modulus": {"bar": "missed, with an error in a change of 21% (23% among films), against a bar of 11% and 64% for predicting no change", "least_change_taken_as_resolved": "26%"}, "refractive index": {"bar": "missed, with an error in a change of 4.1% among films, against a bar of 3.5% and 19% for predicting no change", "least_change_taken_as_resolved": "7%"}, "dielectric constant κ": {"bar": "missed, with an error in a change of 37% (45% among films), against a bar of 15% and 90% for predicting no change", "least_change_taken_as_resolved": "57%"}, "Tauc gap": {"bar": "missed, with an error in a change of 23%, against a bar of 9% and 39% for predicting no change", "least_change_taken_as_resolved": "26%"}, "mean bond length": {"bar": "missed, with an error in a change of 2.7% among films, against a bar of 2% and 22% for predicting no change", "least_change_taken_as_resolved": "4%"}, "mean coordination number": {"bar": "missed, with an error in a change of 13% (15% among films), against a bar of 10% and 69% for predicting no change", "least_change_taken_as_resolved": "17%"}}}, "known_limit": "In the comparison with measurements, five of nine films with much La or Zr had a calculated κ of 1.6 to 1.8 times the measured one, though two of LaLuO₃ had a third too little. So a rise in κ that comes from adding either may not be real.", "atoms_in_the_cell": {"Hf": 18, "O": 68, "Si": 5, "Zr": 11}, "density_g_per_cm3": 6.998, "youngs_modulus_gpa": 118.407, "mean_coordination": 5.971, "mean_bond_length_angstrom": 2.069, "formation_energy_ev_per_atom": -3.552, "bulk_modulus_gpa": 112.902, "shear_modulus_gpa": 44.675, "failures": [], "structure_from_the_learned_potential": {"cubic_cell_side_angstrom": 10.914, "positions_angstrom": {"Hf": [[3.862, 9.205, 1.827], [3.589, 3.826, 1.842], [1.988, 4.755, 6.981], [7.156, 7.542, 8.153], [5.922, 8.47, 4.845], [9.186, 9.46, 4.501], [4.657, 3.622, 9.172], [10.487, 1.798, 8.836], [2.713, 6.746, 4.505], [3.357, 0.659, 3.561], [9.528, 2.509, 0.992], [3.868, 0.748, 10.574], [1.652, 6.589, 1.381], [0.682, 4.111, 3.657], [5.258, 6.931, 0.014], [7.497, 0.303, 9.576], [4.829, 3.022, 5.467], [0.277, 10.009, 1.856]], "O": [[7.138, 7.572, 10.39], [0.294, 2.649, 4.901], [3.301, 7.281, 0.164], [9.203, 7.859, 8.496], [6.898, 9.504, 8.384], [8.445, 4.424, 0.191], [0.051, 3.033, 10.38], [3.386, 10.525, 8.105], [2.45, 5.223, 2.991], [4.653, 8.622, 6.581], [3.415, 2.135, 8.964], [4.266, 0.389, 1.63], [10.272, 9.642, 6.254], [2.978, 3.208, 6.053], [9.46, 10.668, 8.936], [1.174, 3.198, 8.089], [6.84, 3.142, 9.236], [9.411, 4.586, 4.149], [5.039, 5.553, 1.699], [5.207, 1.576, 4.031], [5.543, 3.778, 7.199], [0.164, 6.112, 10.761], [4.507, 9.655, 3.733], [4.814, 4.153, 3.713], [4.914, 6.728, 4.123], [2.211, 0.603, 5.253], [8.08, 2.63, 2.756], [1.721, 8.104, 5.524], [4.122, 9.584, 10.672], [10.847, 10.444, 3.837], [9.567, 8.739, 10.817], [2.678, 7.751, 2.761], [5.518, 0.651, 9.364], [5.829, 5.05, 10.303], [8.776, 1.791, 10.118], [7.164, 1.055, 7.475], [7.581, 8.067, 3.707], [2.619, 2.505, 2.948], [10.811, 3.545, 2.005], [1.947, 0.129, 10.363], [9.447, 2.871, 7.601], [9.734, 8.678, 2.595], [8.466, 6.781, 1.479], [5.152, 7.057, 8.635], [3.122, 4.84, 8.806], [1.267, 5.451, 5.237], [4.614, 1.264, 6.484], [0.144, 6.2, 2.747], [7.307, 10.385, 0.374], [0.648, 0.769, 7.429], [7.223, 3.135, 5.13], [7.155, 5.224, 3.439], [2.313, 4.747, 0.531], [5.692, 8.198, 1.59], [3.568, 6.187, 6.436], [7.803, 10.425, 2.96], [2.145, 10.367, 2.483], [6.96, 7.38, 6.245], [2.675, 7.83, 8.254], [0.488, 8.944, 8.724], [8.901, 0.686, 5.102], [1.232, 8.574, 0.67], [4.361, 2.839, 0.254], [10.274, 0.708, 1.265], [6.569, 10.267, 5.468], [0.648, 5.86, 7.998], [7.999, 5.571, 8.894], [9.793, 7.482, 5.136]], "Si": [[7.337, 4.498, 9.952], [8.013, 3.832, 3.841], [5.54, 5.527, 3.236], [9.899, 9.161, 9.26], [3.997, 7.4, 7.491]], "Zr": [[9.127, 6.596, 10.537], [9.218, 6.589, 3.404], [5.349, 10.566, 7.433], [2.607, 1.314, 7.275], [2.303, 9.082, 9.829], [7.164, 0.881, 4.126], [0.234, 7.899, 6.744], [1.164, 4.603, 9.747], [7.537, 2.873, 7.267], [7.741, 8.842, 1.494], [0.088, 0.774, 5.435]]}}, "structure_relaxed_by_dft": {"cubic_cell_side_angstrom": 10.891, "positions_angstrom": {"Hf": [[3.84, 9.196, 1.82], [3.592, 3.813, 1.836], [1.971, 4.742, 6.958], [7.144, 7.522, 8.133], [5.906, 8.448, 4.824], [9.147, 9.446, 4.512], [4.655, 3.615, 9.139], [10.494, 1.778, 8.863], [2.697, 6.741, 4.482], [3.332, 0.658, 3.569], [9.51, 2.51, 1.019], [3.849, 0.752, 10.536], [1.648, 6.57, 1.372], [0.724, 4.074, 3.664], [5.24, 6.921, 0.001], [7.485, 0.332, 9.551], [4.819, 3.024, 5.457], [0.265, 9.98, 1.877]], "O": [[7.126, 7.538, 10.36], [0.307, 2.649, 4.939], [3.282, 7.26, 0.131], [9.182, 7.831, 8.488], [6.898, 9.486, 8.366], [8.431, 4.417, 0.194], [0.062, 3.037, 10.386], [3.392, 10.5, 8.093], [2.464, 5.22, 2.972], [4.638, 8.604, 6.55], [3.403, 2.138, 8.941], [4.218, 0.397, 1.624], [10.23, 9.632, 6.261], [2.968, 3.204, 6.035], [9.438, 10.648, 8.926], [1.171, 3.19, 8.082], [6.835, 3.101, 9.224], [9.402, 4.571, 4.145], [5.027, 5.544, 1.675], [5.182, 1.574, 4.011], [5.539, 3.774, 7.189], [0.175, 6.11, 10.735], [4.499, 9.646, 3.727], [4.807, 4.141, 3.696], [4.899, 6.719, 4.1], [2.189, 0.6, 5.253], [8.058, 2.636, 2.727], [1.705, 8.096, 5.5], [4.112, 9.567, 10.642], [10.806, 10.431, 3.844], [9.547, 8.718, 10.811], [2.68, 7.742, 2.743], [5.503, 0.649, 9.328], [5.814, 5.037, 10.262], [8.78, 1.789, 10.125], [7.147, 1.066, 7.444], [7.562, 8.051, 3.698], [2.588, 2.525, 2.971], [10.795, 3.555, 2.013], [1.925, 0.137, 10.32], [9.449, 2.826, 7.607], [9.711, 8.652, 2.608], [8.454, 6.766, 1.482], [5.136, 7.046, 8.608], [3.116, 4.83, 8.767], [1.263, 5.441, 5.212], [4.612, 1.258, 6.449], [0.167, 6.201, 2.756], [7.281, 10.358, 0.353], [0.656, 0.756, 7.439], [7.2, 3.13, 5.106], [7.141, 5.22, 3.422], [2.322, 4.732, 0.528], [5.671, 8.183, 1.585], [3.559, 6.169, 6.405], [7.788, 10.409, 2.935], [2.128, 10.34, 2.504], [6.929, 7.343, 6.226], [2.655, 7.814, 8.211], [0.482, 8.918, 8.711], [8.871, 0.717, 5.091], [1.237, 8.561, 0.682], [4.364, 2.827, 0.251], [10.267, 0.714, 1.276], [6.595, 10.226, 5.449], [0.63, 5.856, 7.967], [7.976, 5.541, 8.86], [9.766, 7.468, 5.151]], "Si": [[7.319, 4.47, 9.929], [8.0, 3.833, 3.828], [5.527, 5.52, 3.214], [9.873, 9.139, 9.254], [3.985, 7.381, 7.459]], "Zr": [[9.106, 6.568, 10.52], [9.214, 6.582, 3.405], [5.356, 10.544, 7.407], [2.605, 1.303, 7.251], [2.294, 9.051, 9.801], [7.139, 0.885, 4.105], [0.232, 7.872, 6.74], [1.173, 4.59, 9.729], [7.552, 2.884, 7.238], [7.714, 8.822, 1.49], [0.062, 0.768, 5.459]]}}, "run_times": ["melt and quench on the learned potential PET-MAD-S 1.6 (with VASP's single points, to correct its pressure), 6 runs (99 to 102 atoms): 5,488 to 7,656 s each on 4 vCPUs (Intel Xeon).", "r²SCAN+rVV10 relaxation in VASP, 6 runs (99 to 102 atoms): 289 to 756 s each on 16 vCPUs (AMD EPYC, Intel Xeon).", "r²SCAN response to a field in VASP, 4 runs (99 to 102 atoms): 1,697 to 3,050 s each on 16 vCPUs (AMD EPYC).", "r²SCAN+rVV10 force constants in VASP, 4 runs (99 to 102 atoms): 503 to 1,190 s each on 16 vCPUs (AMD EPYC, Intel Xeon).", "r²SCAN+rVV10 elastic constants in VASP, 6 runs (99 to 102 atoms): 886 to 1,419 s each on 16 vCPUs (AMD EPYC).", "HSE06 levels in VASP, 4 runs (99 to 102 atoms): 254 to 330 s each on 16 vCPUs (AMD EPYC).", "r²SCAN optical spectrum in VASP, 4 runs (99 to 102 atoms): 490 to 1,277 s each on 16 vCPUs (AMD EPYC, Intel Xeon)."]}